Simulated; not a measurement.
{"formula": "UMo5O16", "space_group": "P2", "property": "refractive index and optical absorption", "method": {"name": "r²SCAN+U by independent particles, moved to HSE06's gap, without excitons, local fields, phonons or spin–orbit coupling", "program": "dft", "known_error": "We have no test on magnets, and in our tests on 54 other crystals with direct gaps over 1.2 eV, it missed the refractive index measured below the gap by 3% on average."}, "notes": ["Spin–orbit coupling, which is left out, splits a partly filled f shell, and may change the gap and this spectrum markedly.", "The onsets share the error of HSE06's gap. We have no test on such magnets, and in our tests on four magnetic dioxides of actinides HSE06 missed the measured gap by 0.3 eV on average.", "The remaining notes are on the crystal's structure and ground state.", "The ground state's moments on uranium are the spins alone, without the orbital moments that spin–orbit coupling brings. The real moments on uranium, and their order, may be quite different, or they may vanish.", "The gap in r²SCAN+U may be too narrow, but a U on Mo or W can also open a gap in a crystal that is really a metal.", "r²SCAN+U can choose the wrong magnetic order, or give one to a crystal that really has none."], "caution": "Some of these results are doubtful; see the notes after them.", "structure": {"cell": {"a": 7.201, "b": 4.122, "c": 9.889, "beta": 91.48}, "sites": [["U", "1a", 0, 0.002, 0], ["Mo", "1c", 0.5, 0.1079, 0], ["Mo", "2e", 0.2541, 0.1007, 0.3224], ["Mo", "2e", 0.2431, 0.9016, 0.6857], ["O", "1a", 0, 0.5019, 0], ["O", "1c", 0.5, 0.52, 0], ["O", "2e", 0.0062, 1.0015, 0.2472], ["O", "2e", 0.1905, 1.0106, 0.4948], ["O", "2e", 0.2525, 0.5141, 0.3173], ["O", "2e", 0.2407, 0.4908, 0.6813], ["O", "2e", 0.2876, 0.0204, 0.1213], ["O", "2e", 0.2873, -0.0001, 0.8774], ["O", "2e", 0.501, 0.0124, 0.3463]], "relaxed_in": "r²SCAN+U (U = 1 eV on uranium and 2.7 eV on Mo)", "starting_structure": "a measured one from the Crystallography Open Database"}, "values": {"refractive_index_at_long_wavelengths": 2.46, "electronic_permittivity": 6.06, "refractive_index_at_589_nm": 2.79, "refractive_index_at_589_nm_by_polarisation": {"along b": 2.49, "at 18° from c": 2.76, "at 17° from a": 3.07}, "birefringence_at_long_wavelengths": 0.216, "birefringence_at_589_nm": 0.586, "abbe_number": null, "onset_of_direct_absorption_at_1_per_μm_eV": 1.81, "onset_above_band_gap_eV": 0.14, "onset_of_direct_absorption_at_10_per_μm_eV": 2.36, "direct_absorption_at_589_nm_per_μm": 1.4, "efficiency_of_an_ideal_solar_cell_0.5_μm_thick_by_direct_absorption_percent": 23.2}, "ground_state": {"method": "r²SCAN+U", "program": "dft", "energy_above_hull_meV_per_atom": 0, "magnetic_order": "antiferromagnetic"}, "notes_on_the_results": {"notes": ["Every transition is moved up by 0.51 eV, which makes the least direct gap 1.69 eV, as in HSE06. That is also its band gap, to within 0.02 eV.", "The transition across r²SCAN+U's least direct gap is forbidden or nearly so: its Kane energy 2|p|²/m is under 0.01 eV. The first transition at that point whose mean Kane energy is 1 eV or more lies 2.72 eV higher.", "Some polarisation reaches 1 per μm at 1.80 eV, and at 2.44 eV all of them do, a spread of 0.64 eV. The first polarisation lies at 38° from a and the last along b, 90° apart. In between, the strongest absorption falls back to 0.81 per μm, at 2.02 eV.", "Up to 9 eV, the mean ε₂, smoothed, has peaks of 0.83 at 1.9 eV, 3.9 at 2.5 eV and 8.4 at 5.1 eV.", "Light of 589 nm lies above the direct gap, so the index there is the real part of a complex one, which we haven't tested and which can change fast with the wavelength. The mean index doesn't rise from 656 nm to 486, where it is 2.75 and 2.68, so it has no Abbe number.", "Sunlight (AM1.5G) offers 23.2 mA/cm² above the band gap of 1.68 eV, of which a film 500 nm thick on a mirror, with no reflection at its front, absorbs 18.4. With only the radiative loss of a perfect absorber with that gap, a film's efficiency would be 23.2%.", "In a magnet one shift for all transitions is crude, and those within an ion's own shell, which colour many such crystals, are missing. With uranium, spin–orbit coupling could lower the edge by anything from almost nothing to about 1.2 eV, depending on which states form it. If p, d or f levels of uranium form a band edge, spin–orbit coupling mixes them, which can brighten a weak or forbidden transition, though not one that parity forbids, and can shrink the spread between polarisations. r²SCAN+U misplaces the f levels of uranium, so the transitions from or to them are unreliable.", "HSE06 can hold up moments and open a false gap in a compound of a 4d or 5d metal that is really a metal, as many ruthenates and molybdates are."]}, "run_times": {"this_property": ["HSE06 single point with band energies, 2 runs (44 atoms, 15 k-points, bands at 7 k-points, spin-polarised): 12 to 16 min each on 32 vCPUs (AMD EPYC).", "PBEsol+U single point, 2 runs (44 atoms, 6 k-points, spin-polarised): 39 to 67 s each on 4 vCPUs (AMD EPYC).", "PBEsol+U search for the lowest filling of the orbitals (44 atoms, 6 k-points, spin-polarised, light settings): 14 min on 4 vCPUs (AMD EPYC).", "r²SCAN+U single point with independent-particle optics, 2 runs (44 atoms, 75 k-points, spin-polarised): 3.5 min (1 k-point for the optics, 130 empty bands) and 80 min (201 empty bands) on 16 vCPUs (AMD EPYC).", "Together these used 38 vCPU-hours."]}}